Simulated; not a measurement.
{"material": "P6₃/mmc MnAs(10-10) on I4/mmm WSi₂(110)", "family": "joints between two conductors", "design": {"substrate": "WSi2", "film": "MnAs", "fit": 1}, "method": "One abrupt interface between two stoichiometric slabs in vacuum, at 0 K, with the film strained to the substrate. Indices are on the axes of each space group's standard setting. Each crystal was relaxed beforehand in r²SCAN+rVV10 in VASP. The learned potential PET-MAD ranked its faces and endings, and with D3 chose the arrangement, and but for magnetic metals and some other magnets set the film's thinning and inner displacements and each slab's far face, which DFT holds as they are. r²SCAN+rVV10 in our DFT code (PAW, 480 eV, dipole correction) relaxed up to 6 Å on each side of the interface, and the same atoms of each slab alone, for up to three pairs of endings. The values are those of the pair with the highest work of separation less the cost of its two cuts, which is the potential's less what the bare slabs gain in DFT.", "check_against_measurements": {"summary": "The works were compared with published values for 30 pairs. The 6 pairs of solid elements, whose values rest on estimated surface energies, were 0.27 J/m² off (root mean square), but the 24 of a metal on a carbide, nitride or boride, mostly measured as liquid drops and then raised by 28% (the median by which the solid metals' calculated surface energies exceed their liquids' measured surface tensions), were 1.3 J/m² too high on average, and their differences hardly beat predicting none (1.15 against 1.26 J/m²). The work functions of 41 faces, nearly all of elements, were 0.31 eV off, and 0.11 eV too low on average. Works between other compounds, and the distance, are unchecked. About a fifth of the library was added after this comparison: most of its magnets, ordered alloys and semimetals, every crystal of over 24 atoms, and those with Pr, Nd or a noble gas.", "properties": {"work of separation": {"bar": "missed, with an error in a change of 1.18 J/m², against a bar of 0.45 and 1.44 for predicting no change", "least_change_taken_as_resolved": "1.45 J/m²"}, "contact potential": {"bar": "missed, with an error in a change of 0.41 eV, against a bar of 0.30 and 0.82 for predicting no change", "least_change_taken_as_resolved": "0.45 eV"}}}, "warnings": ["r²SCAN often makes a magnetic metal's moments too large, as it may MnAs's.", "Nothing tests how far the two crystals would react in time, or whether this interface could be grown. Other faces, endings or oxygen contents can give very different values."], "substrate": {"formula": "WSi2", "space_group": "I4/mmm", "lattice_lengths_A": [3.204, 3.204, 7.795], "face": "(110)", "cells_in_the_ending": 1, "outer_planes_before_relaxing": "WSi₂, WSi₂ at 2.3 Å", "on_the_relaxed_bare_face": "each element's outermost atom lies at a depth of 0.0 Å for Si and 0.2 Å for W", "bare_work_function_eV": 4.31}, "film": {"formula": "MnAs", "space_group": "P6_3/mmc", "lattice_lengths_A": [3.736, 3.736, 5.686], "face": "(10-10)", "cells_in_the_ending": 1, "outer_planes_before_relaxing": "As, Mn₂ at 1.1 Å, As at 2.2 Å", "on_the_relaxed_bare_face": "each element's outermost atom lies at a depth of 0.0 Å for As and 1.0 Å for Mn", "note": "The lattice lengths are the unstrained crystal's, and the bare levels the strained film's.", "bare_work_function_eV": 4.87}, "fit": "4 cells of MnAs(10-10) on 5 of WSi₂(110), with [1-210] along [001], in 88.3 Å² and 154 atoms; the film is strained by +4.3% and −0.4% in the plane and −2.2% along its normal", "values": {"work_of_separation_J_per_m2": 2.06, "shortest_distance_across_A": 2.41, "contact_potential_eV": 0.55}, "standard_errors": {}, "definitions": {"work_of_separation_J_per_m2": "The energy to part the interface into two relaxed slabs, with the film still strained.", "shortest_distance_across_A": "The shortest distance between an atom of the substrate and one of the film.", "contact_potential_eV": "The film's work function less the substrate's, on the bare faces that join."}, "search": ["the learned potential PET-MAD, with D3's dispersion, relaxed 32 placings, and has a work of separation of 2.31 J/m² for this one", "WSi₂ ends, before relaxing and in one cell of its face, in WSi₂, WSi₂ at 2.3 Å", "MnAs ends, before relaxing and in one cell of its face, in As, Mn₂ at 1.1 Å, As at 2.2 Å", "the potential has no spin, and was given V in place of Mn", "in the search, magnetic MnAs kept its bulk's structure throughout"], "other_endings": [], "bonding": "shortest distance across 2.41 Å (As–Si, the film's atom first); contacts within 1.17 times their covalent radii and 0.7 Å of both atoms' shortest: As–Si 4.5 per nm² at 2.41–2.58 Å, Mn–Si 9.1 per nm² at 2.54–2.84 Å, As–W 4.5 per nm² at 2.56–2.65 Å, Mn–W 9.1 per nm² at 2.93–3.21 Å", "magnetism": ["bulk MnAs is ferromagnetic, with 3.8 µB on Mn and 3.6 µB for each formula unit, which came lowest from 6 collinear starts in VASP's r²SCAN before it was relaxed, by 61 meV for each magnetic atom; longer and non-collinear orders weren't tried, and the real crystal's may differ", "in our DFT code's spheres, which differ from VASP's, its magnetic atoms nearest the interface have 3.5 to 3.7 µB on Mn, against 3.8 µB on Mn at the bare face; inside the slab they have 3.7 µB on Mn", "with spins started as in the bulk, the joined cell has 117.4 µB, and its parts 119.4"], "moments_of_the_structures_atoms_bohr_magnetons": [0.02, 0.0, 0.0, 0.0, -0.0, -0.0, -0.0, 0.0, 0.0, -0.0, -0.0, 0.0, -0.01, 0.0, 0.0, 0.03, -0.03, -0.02, 0.02, 0.0, 0.0, 0.0, -0.0, -0.0, 0.0, 0.0, 0.0, -0.0, 0.0, 0.0, 0.01, -0.0, 0.01, 0.03, -0.01, -0.01, 0.02, 0.0, 0.0, 0.01, -0.0, -0.0, -0.0, 0.0, 0.0, 0.0, 0.0, -0.0, 0.01, 0.0, 0.0, -0.07, -0.03, -0.01, 0.02, 0.0, 0.0, 0.0, -0.0, -0.0, 0.0, 0.0, 0.0, -0.0, 0.0, 0.0, 0.02, -0.0, 0.01, -0.03, -0.01, -0.0, 0.02, 0.0, 0.0, 0.0, -0.0, -0.0, -0.0, 0.0, 0.0, -0.0, -0.0, 0.0, -0.01, 0.0, 0.0, -0.06, -0.03, -0.02, -0.3, 3.89, 3.89, -0.16, -0.18, 3.69, 3.69, -0.17, -0.17, 3.7, 3.7, -0.17, -0.15, 3.61, 3.61, -0.07, -0.28, 3.89, 3.89, -0.16, -0.18, 3.69, 3.69, -0.18, -0.16, 3.73, 3.74, -0.19, -0.15, 3.73, 3.73, -0.09, -0.3, 3.89, 3.89, -0.16, -0.18, 3.69, 3.69, -0.17, -0.16, 3.73, 3.68, -0.17, -0.15, 3.46, 3.49, -0.08, -0.3, 3.89, 3.89, -0.16, -0.18, 3.69, 3.69, -0.18, -0.17, 3.69, 3.73, -0.19, -0.15, 3.5, 3.47, -0.09], "structure": {"cell_A": [[-6.739, 3.917, 0.0], [-9.061, -7.834, 0.0], [0.0, 0.0, 38.4]], "symbols": "W Si Si W Si Si W Si Si W Si Si W Si Si W Si Si W Si Si W Si Si W Si Si W Si Si W Si Si W Si Si W Si Si W Si Si W Si Si W Si Si W Si Si W Si Si W Si Si W Si Si W Si Si W Si Si W Si Si W Si Si W Si Si W Si Si W Si Si W Si Si W Si Si W Si Si As Mn Mn As As Mn Mn As As Mn Mn As As Mn Mn As As Mn Mn As As Mn Mn As As Mn Mn As As Mn Mn As As Mn Mn As As Mn Mn As As Mn Mn As As Mn Mn As As Mn Mn As As Mn Mn As As Mn Mn As As Mn Mn As", "substrate_atoms": 90, "positions_from_the_learned_potential_A": [[-10.15, -1.96, 6.92], [-5.69, -4.55, 6.76], [-7.88, -3.27, 6.76], [-6.78, -3.91, 9.12], [-9.03, -2.61, 9.05], [-11.28, -1.3, 9.04], [-10.15, -1.96, 11.32], [-5.67, -4.57, 11.32], [-7.9, -3.27, 11.32], [-6.79, -3.92, 13.58], [-9.04, -2.61, 13.59], [-11.27, -1.32, 13.59], [-10.16, -1.96, 15.83], [-5.68, -4.56, 15.88], [-7.91, -3.26, 15.89], [-11.3, -3.94, 18.11], [-9.08, -2.62, 18.2], [-11.33, -1.36, 18.12], [-5.64, -1.96, 6.92], [-7.92, -0.64, 6.76], [-10.11, 0.64, 6.76], [-9.01, 0.0, 9.12], [-4.52, -2.61, 9.05], [-6.77, -1.3, 9.04], [-5.65, -1.96, 11.32], [-7.9, -0.65, 11.32], [-10.13, 0.65, 11.32], [-9.02, -0.01, 13.55], [-4.53, -2.61, 13.56], [-6.76, -1.32, 13.56], [-5.65, -1.97, 15.79], [-7.91, -0.64, 15.75], [-10.13, 0.65, 15.82], [-6.77, -3.9, 18.11], [-4.51, -2.55, 18.08], [-6.72, -1.05, 17.89], [-7.87, 1.96, 6.92], [-3.41, -0.64, 6.76], [-5.6, 0.64, 6.76], [-4.51, 0.0, 9.12], [-6.75, 1.31, 9.05], [-2.26, -1.3, 9.04], [-7.88, 1.96, 11.32], [-3.39, -0.65, 11.32], [-5.62, 0.65, 11.32], [-4.51, -0.0, 13.57], [-6.76, 1.31, 13.55], [-2.25, -1.31, 13.56], [-7.88, 1.96, 15.73], [-3.38, -0.66, 15.82], [-5.63, 0.65, 15.84], [-8.98, 0.01, 17.96], [-6.81, 1.34, 18.86], [-2.2, -1.34, 18.01], [-12.43, -5.88, 6.92], [-14.7, -4.55, 6.76], [-10.16, -7.19, 6.76], [-9.06, -7.83, 9.12], [-11.31, -6.53, 9.05], [-13.55, -5.22, 9.04], [-3.37, 1.96, 11.32], [-5.62, 3.27, 11.32], [-1.11, 0.65, 11.32], [-9.06, -7.82, 13.55], [-11.31, -6.52, 13.56], [-13.54, -5.23, 13.56], [-12.43, -5.87, 15.79], [-5.64, 3.27, 15.76], [-1.12, 0.65, 15.82], [-4.43, -0.05, 18.01], [-2.29, 1.26, 18.08], [-4.7, 2.44, 17.89], [-7.92, -5.88, 6.92], [-10.2, -4.55, 6.76], [-12.39, -3.27, 6.76], [-11.29, -3.91, 9.12], [-13.54, -2.61, 9.05], [-9.04, -5.22, 9.04], [-7.92, -5.88, 11.32], [-10.18, -4.57, 11.32], [-12.41, -3.27, 11.32], [-11.29, -3.91, 13.58], [-13.54, -2.61, 13.59], [-9.04, -5.22, 13.59], [-7.92, -5.87, 15.83], [-10.19, -4.57, 15.88], [-12.42, -3.27, 15.89], [-6.73, 3.88, 17.96], [-13.56, -2.57, 18.2], [-9.03, -5.15, 18.12], [-7.14, 1.53, 31.64], [-6.17, -0.67, 30.58], [-4.74, 1.77, 30.58], [-11.41, -5.82, 29.53], [-5.46, 0.55, 28.47], [-7.85, 0.3, 27.42], [-6.43, 2.75, 27.42], [-13.09, -4.84, 26.36], [-7.14, 1.53, 25.31], [-6.17, -0.67, 24.25], [-4.74, 1.77, 24.25], [-11.41, -5.82, 23.2], [-5.46, 0.55, 22.14], [-7.85, 0.3, 21.09], [-6.43, 2.75, 21.09], [-13.09, -4.84, 20.03], [-3.77, -0.43, 31.64], [-9.54, 1.28, 30.58], [-1.37, -0.19, 30.58], [-14.78, -3.86, 29.53], [-2.09, -1.41, 28.47], [-4.48, -1.65, 27.42], [-3.06, 0.79, 27.42], [-9.72, -6.8, 26.36], [-3.77, -0.43, 25.31], [-9.54, 1.28, 24.25], [-1.37, -0.19, 24.25], [-14.78, -3.86, 23.2], [-2.09, -1.41, 22.14], [-4.48, -1.65, 21.09], [-3.06, 0.79, 21.09], [-9.72, -6.8, 20.03], [-9.99, -3.37, 31.64], [-9.01, -5.57, 30.58], [-7.59, -3.12, 30.58], [-5.19, -2.88, 29.53], [-8.3, -4.35, 28.47], [-10.7, -4.59, 27.42], [-9.28, -2.14, 27.42], [-6.88, -1.9, 26.36], [-9.99, -3.37, 25.31], [-9.01, -5.57, 24.25], [-7.59, -3.12, 24.25], [-5.19, -2.88, 23.2], [-8.3, -4.35, 22.14], [-10.7, -4.59, 21.09], [-9.28, -2.14, 21.09], [-6.88, -1.9, 20.03], [-6.62, -5.33, 31.64], [-12.38, -3.61, 30.58], [-10.96, -1.16, 30.58], [-8.56, -0.92, 29.53], [-11.67, -2.39, 28.47], [-14.07, -2.63, 27.42], [-5.91, -4.1, 27.42], [-10.25, 0.06, 26.36], [-6.62, -5.33, 25.31], [-12.38, -3.61, 24.25], [-10.96, -1.16, 24.25], [-8.56, -0.92, 23.2], [-11.67, -2.39, 22.14], [-14.07, -2.63, 21.09], [-5.91, -4.1, 21.09], [-10.25, 0.06, 20.03]], "relaxed_positions_A": [[-10.15, -1.96, 6.92], [-5.69, -4.55, 6.76], [-7.88, -3.27, 6.76], [-6.78, -3.91, 9.12], [-9.03, -2.61, 9.05], [-11.28, -1.3, 9.04], [-10.15, -1.96, 11.32], [-5.67, -4.57, 11.32], [-7.9, -3.27, 11.32], [-6.79, -3.92, 13.59], [-9.04, -2.61, 13.59], [-11.28, -1.31, 13.59], [-10.17, -1.95, 15.85], [-5.67, -4.56, 15.88], [-7.9, -3.26, 15.87], [-11.29, -3.89, 18.1], [-9.08, -2.63, 18.07], [-11.31, -1.31, 18.22], [-5.64, -1.96, 6.92], [-7.92, -0.64, 6.76], [-10.11, 0.64, 6.76], [-9.01, 0.0, 9.12], [-4.52, -2.61, 9.05], [-6.77, -1.3, 9.04], [-5.65, -1.96, 11.32], [-7.9, -0.65, 11.32], [-10.13, 0.65, 11.32], [-9.02, -0.0, 13.59], [-4.53, -2.61, 13.58], [-6.76, -1.31, 13.59], [-5.66, -1.97, 15.83], [-7.9, -0.65, 15.83], [-10.14, 0.65, 15.87], [-6.81, -3.93, 18.1], [-4.55, -2.59, 18.14], [-6.72, -1.16, 18.06], [-7.87, 1.96, 6.92], [-3.41, -0.64, 6.76], [-5.6, 0.64, 6.76], [-4.51, 0.0, 9.12], [-6.75, 1.31, 9.05], [-2.26, -1.3, 9.04], [-7.88, 1.96, 11.32], [-3.39, -0.65, 11.32], [-5.62, 0.65, 11.32], [-4.51, 0.0, 13.59], [-6.76, 1.31, 13.58], [-2.25, -1.31, 13.6], [-7.87, 1.95, 15.83], [-3.39, -0.65, 15.86], [-5.63, 0.65, 15.9], [-9.04, -0.01, 18.06], [-6.81, 1.34, 18.47], [-2.25, -1.32, 18.05], [-12.43, -5.88, 6.92], [-14.7, -4.55, 6.76], [-10.16, -7.19, 6.76], [-9.06, -7.83, 9.12], [-11.31, -6.53, 9.05], [-13.55, -5.22, 9.04], [-3.37, 1.96, 11.32], [-5.62, 3.27, 11.32], [-1.11, 0.65, 11.32], [-9.06, -7.83, 13.59], [-11.31, -6.52, 13.58], [-13.55, -5.23, 13.59], [-12.43, -5.86, 15.84], [-5.63, 3.27, 15.83], [-1.12, 0.65, 15.88], [-4.46, -0.03, 18.06], [-2.28, 1.32, 18.15], [-4.6, 2.49, 18.06], [-7.92, -5.88, 6.92], [-10.2, -4.55, 6.76], [-12.39, -3.27, 6.76], [-11.29, -3.91, 9.12], [-13.54, -2.61, 9.05], [-9.04, -5.22, 9.04], [-7.92, -5.88, 11.32], [-10.18, -4.57, 11.32], [-12.41, -3.27, 11.32], [-11.29, -3.92, 13.59], [-13.55, -2.61, 13.6], [-9.04, -5.22, 13.59], [-7.93, -5.87, 15.85], [-10.18, -4.57, 15.89], [-12.41, -3.27, 15.88], [-6.75, 3.94, 18.06], [-13.55, -2.56, 18.09], [-9.05, -5.2, 18.22], [-7.33, 1.62, 31.39], [-6.36, -0.59, 30.34], [-4.93, 1.86, 30.34], [-11.6, -5.73, 29.28], [-5.65, 0.64, 28.23], [-8.04, 0.39, 27.17], [-6.62, 2.84, 27.17], [-13.28, -4.75, 26.12], [-7.33, 1.62, 25.06], [-6.39, -0.57, 24.02], [-4.97, 1.88, 24.02], [-11.61, -5.77, 23.01], [-5.62, 0.63, 21.9], [-7.8, 0.27, 20.71], [-6.42, 2.71, 20.72], [-12.96, -4.31, 20.12], [-3.96, -0.34, 31.39], [-9.73, 1.37, 30.34], [-1.56, -0.1, 30.34], [-14.97, -3.77, 29.28], [-2.28, -1.32, 28.23], [-4.67, -1.57, 27.17], [-3.25, 0.88, 27.17], [-9.91, -6.71, 26.12], [-3.96, -0.34, 25.06], [-9.7, 1.37, 23.99], [-1.54, -0.12, 23.99], [-14.96, -3.75, 22.93], [-2.26, -1.35, 21.71], [-4.84, -1.42, 20.7], [-3.45, 0.94, 20.7], [-10.02, -7.0, 20.29], [-10.18, -3.28, 31.39], [-9.2, -5.48, 30.34], [-7.78, -3.03, 30.34], [-5.38, -2.79, 29.28], [-8.49, -4.26, 28.23], [-10.89, -4.5, 27.17], [-9.46, -2.06, 27.17], [-7.07, -1.81, 26.12], [-10.18, -3.28, 25.06], [-9.2, -5.48, 24.0], [-7.78, -3.02, 24.01], [-5.35, -2.75, 23.0], [-8.42, -4.18, 21.85], [-10.68, -4.62, 20.94], [-9.84, -2.03, 20.42], [-7.3, -2.31, 20.13], [-6.81, -5.24, 31.39], [-12.57, -3.52, 30.34], [-11.15, -1.08, 30.34], [-8.75, -0.83, 29.28], [-11.86, -2.3, 28.23], [-14.26, -2.54, 27.17], [-6.1, -4.01, 27.17], [-10.44, 0.15, 26.12], [-6.81, -5.24, 25.06], [-12.59, -3.53, 24.01], [-11.14, -1.08, 24.0], [-8.76, -0.85, 22.94], [-11.88, -2.38, 21.85], [-14.45, -2.25, 20.46], [-5.88, -4.13, 20.93], [-10.22, 0.4, 20.29]], "largest_force_eV_per_A": 0.076}, "run_times": ["structure search with the learned potential PET-MAD and D3 (154 atoms): 234 s on 16 vCPUs (AMD EPYC).", "r²SCAN+rVV10 relaxation of a slab in our DFT code, 4 runs (64 to 154 atoms): 138 to 3,780 s each on 16 vCPUs (Intel Xeon).", "r²SCAN+rVV10 single point of a slab in our DFT code (154 atoms): 716 s on 60 vCPUs (Intel Xeon).", "r²SCAN+rVV10 single point of a slab in our DFT code, 2 runs (64 to 90 atoms): 66 to 93 s each on 16 vCPUs (Intel Xeon)."]}